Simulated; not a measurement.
{"formula": "Sc3ZrO6", "space_group": "P2_1/m", "property": "Bader charges", "method": {"name": "r²SCAN, with Bader's analysis of the density", "program": "our DFT code", "known_error": "In our tests on over 100 crystals, our DFT code's and VASP's mean charges of an element differed by 0.01 e in the median, and by about 0.3 e at most, in perchlorates, where our DFT code's match a calculation with all the electrons."}, "notes": ["Sites are numbered by element in the order of the structure's list, and are given only where an element's atoms differ by 0.05 e or more.", "A Bader charge is not an oxidation state: in a salt it's usually smaller, and in an alloy it also counts how the atoms share the space.", "Our own script averages the atoms' charges, and gives any maximum of the density on a bond between two like atoms of a non-metal or metalloid to those atoms.", "Electrons between the atoms, as in an electride, count as an atom's unless the density has a maximum there."], "structure": {"cell": {"a": 8.507, "b": 3.117, "c": 8.731, "beta": 107.01}, "sites": [["Sc", "2e", 0.0669, 0.25, 0.169], ["Sc", "2e", 0.3308, 0.25, 0.9165], ["Sc", "2e", 0.8217, 0.25, 0.4909], ["Zr", "2e", 0.451, 0.25, 0.3085], ["O", "2e", 0.0319, 0.25, 0.3929], ["O", "2e", 0.097, 0.25, 0.9338], ["O", "2e", 0.3848, 0.25, 0.5347], ["O", "2e", 0.5789, 0.25, 0.9077], ["O", "2e", 0.6867, 0.25, 0.2468], ["O", "2e", 0.762, 0.25, 0.7239]], "relaxed_in": "r²SCAN", "starting_structure": "a calculated one from the Alexandria database"}, "values": {"mean_charges_e": {"Sc": 2.04, "Zr": 2.27, "O": -1.4}, "charges_of_unlike_sites_e": {"O1": -1.36, "O2": -1.41, "O3": -1.4, "O4": -1.42, "O5": -1.38, "O6": -1.42}, "mean_basin_volumes_Å3": {"Sc": 8.4, "Zr": 11.2, "O": 12.4}}, "ground_state": {"method": "r²SCAN", "program": "our DFT code", "energy_above_hull_meV_per_atom": 70, "magnetic_order": "none"}, "run_times": {"this_property": ["Our DFT code, r²SCAN single point with Bader charges (20 atoms, 400 k-points): 15 s on 16 vCPUs (AMD EPYC)."]}}